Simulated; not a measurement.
{"what": "The passage of one Pt atom through monolayer 1H-WSe₂ with no defect, at 6% biaxial tension.", "series": ["Metals through monolayer 1H-WSe₂ with no defect, at 6% biaxial tension (the metal changes)", "Pt through monolayer 1H-WSe₂ with no defect, under biaxial tension (the strain changes)"], "method": "Plane-wave PAW DFT in our DFT code, with a smooth cutoff about 570 eV, Gaussian smearing of 0.01 eV, a dipole correction and a search for lower electronic states at each minimum and top. Structures, and every value that names no other method, are from r²SCAN+rVV10 on Γ alone, at its own lattice constant. The values of HSE06+rVV10, rev-vdW-DF2, RPBE are single points at those structures, and not their own minima or saddles. HSE06's rVV10 has our DFT code's own fitted damping. RPBE has no dispersion. Each value under energies includes the change that r²SCAN+rVV10 gave on a Γ-centred 3×3 k-mesh. The periodic cell is neutral, with one guest, and the sheet free-standing, with no substrate, metal film or field. Energies are static, with no zero-point or thermal terms, and with collinear spin and no spin–orbit coupling.", "search": "The learned potential PET-MAD-S 1.6 proposed the structures: it dropped the atom on up to ten spots of each face (or of one, where they're alike) and put it at 16 random places in the sheet, all within 2.6 Å of the cell's middle, and relaxed 10 ways through, of which 2 had their minima relaxed in DFT. The minima and tops given here were then relaxed in r²SCAN+rVV10, with every atom free and the cell fixed, the tops by a climbing elastic band. The atom was also dropped on any of the usual sites that those lacked in r²SCAN+rVV10 itself. The path is the lowest over all those hops, which may be joined through copies by symmetry. Hops that looked far lower than the highest weren't climbed. No path was tried on which the atom stays behind in place of one of the sheet's, so a lower route may exist.", "lab_check": "The barriers are unchecked, as we found no measured one for a metal's passage through a known opening. Against related measurements, mostly on supported sheets or bulk crystals, r²SCAN+rVV10 missed two of our marks. Taking a top under the free atom's energy plus 0.3 eV as passable, it gave 4 of 5 reported outcomes (3 of them inferred with DFT's help), but not the only one that was blocked, Au at bilayer silica. For K on graphene it gave a binding 46% (0.46 eV) stronger, and a height just over 7% lower, than those on graphite, against marks of 25% and 7%. It met our marks on 6 bond lengths in graphene's holes (1.2% off on average; 4 are EXAFS fits of N-doped carbon powders) and on adatoms' sites and magnetism (5 of 6 right, but not Co's site).", "known_errors": "The search can miss a lower path or minimum. A second one, with other random starts and twice the effort, moved 5 of 58 random cases' barriers by over 0.1 eV: one down by 0.4 eV (53%), and four up by 8 to 14%. Another learned potential led DFT to a barrier over 0.1 eV lower in 2 of 27 (by 4 to 5%), and to such a deeper minimum in 1 of 28 (by 7% of its binding). Cells about twice as large moved 10 barriers by 0.05 eV on average (1.5% of their mean, but 45% of the smallest), and their binding energies by up to 7%, though the cases that depend most on the k-mesh weren't among them. In 4 cases VASP, on the same structures, differed by up to 0.02 eV in the barrier (at most 8%) and up to 0.13 eV in the binding energy (29% of that one).", "definitions": "A minimum counts if the guest has pulled none of the sheet's atoms from its place, or else only where no other was found. A landing is the lowest such one that an atom dropped from that side relaxed into, which can lie within the sheet, or at which the proposed paths stopped at over 2.2 Å from the middle on that side, if the way from there has the same top. A barrier is the path's top over that landing, so it leaves out the energy to get away again afterwards. The binding energy is the free atom's and the empty sheet's, less that of the deepest minimum that counts, which needn't lie on the path. A height is over the sheet's middle plane, as that lies about the atom. The solid metal is fcc Pt.", "empty_sheet": {"cell": "W27Se54", "unstrained_lattice_constant_A": 3.299, "faces_are_alike": true, "widest_straight_channel_radius_to_the_nuclei_A": 2.02, "cell_moment_muB": {"r²SCAN+rVV10": 0.0, "HSE06+rVV10": 0.0, "rev-vdW-DF2": 0.0, "RPBE": 0.0}, "highest_filled_and_lowest_empty_level_from_the_upper_vacuum_eV": {"r²SCAN+rVV10": [-5.33, -4.56], "HSE06+rVV10": [-5.57, -4.47]}}, "free_atom_moment_muB": {"r²SCAN+rVV10": 2.0, "HSE06+rVV10": 2.0, "rev-vdW-DF2": 2.0, "RPBE": 2.0}, "outcome": "A trap lies on the path, out of which the atom has to climb about 1.3 eV in r²SCAN+rVV10, more than the barrier from above. In its deepest minimum the guest has opened a bond of the sheet, and pushed one W 1.7 Å from its site. That minimum still counts, as each atom keeps at least half of its bonds.", "energies": {"barrier_from_above_eV": {"r²SCAN+rVV10": 0.99, "HSE06+rVV10": 1.0, "rev-vdW-DF2": 0.98, "RPBE": 0.99}, "binding_energy_eV": {"r²SCAN+rVV10": 4.21, "HSE06+rVV10": 4.45, "rev-vdW-DF2": 3.8, "RPBE": 2.48}, "top_over_the_free_atom_eV": {"r²SCAN+rVV10": -2.92, "HSE06+rVV10": -2.76, "rev-vdW-DF2": -2.72, "RPBE": -1.48}, "top_over_the_deepest_minimum_eV": {"r²SCAN+rVV10": 1.3, "HSE06+rVV10": 1.69, "rev-vdW-DF2": 1.09, "RPBE": 1.0}, "deepest_minimum_over_the_solid_metal_eV": {"r²SCAN+rVV10": 1.9}, "top_over_the_solid_metal_eV": {"r²SCAN+rVV10": 3.19}}, "agreement": {"barrier_from_above": "The 4 functionals span 0.02 eV (2% of r²SCAN+rVV10's value), and agree on the sign.", "binding_energy": "The 4 functionals span 1.97 eV (47% of r²SCAN+rVV10's value), and agree on the sign.", "top_over_the_free_atom": "The 4 functionals span 1.44 eV (49% of r²SCAN+rVV10's value), and agree on the sign."}, "landing_from_above": {"height_A": 0.96, "nearest_neighbours_A": {"W": [2.35, 2.62, 2.63], "Se": [2.46, 2.46, 2.63]}, "guest_hirshfeld_moment_muB": 0.0, "guest_bader_charge_e": -0.51, "sheet_bonds_opened": ["Se–W from 2.58 to 3.34 Å", "Se–W from 2.58 to 3.30 Å"], "largest_move_of_a_sheet_atom_A": 0.63, "cell_moment_muB": {"r²SCAN+rVV10": 0.0, "HSE06+rVV10": 0.0, "rev-vdW-DF2": 0.0, "RPBE": 0.0}, "highest_filled_and_lowest_empty_level_from_the_upper_vacuum_eV": {"r²SCAN+rVV10": [-5.32, -4.56], "HSE06+rVV10": [-5.56, -4.45]}}, "deepest_minimum": {"height_A": 0.0, "nearest_neighbours_A": {"Se": [2.43, 2.43, 2.55, 2.55], "W": [2.58, 2.81, 2.82]}, "guest_hirshfeld_moment_muB": 0.01, "guest_bader_charge_e": -0.28, "sheet_bonds_opened": ["Se–W from 2.58 to 4.22 Å", "Se–W from 2.58 to 4.22 Å"], "sheet_bonds_made": ["Se–W from 4.34 to 2.70 Å", "Se–W from 4.34 to 2.70 Å"], "largest_move_of_a_sheet_atom_A": 1.68, "cell_moment_muB": {"r²SCAN+rVV10": 0.0, "HSE06+rVV10": 0.0, "rev-vdW-DF2": 0.0, "RPBE": 0.0}, "highest_filled_and_lowest_empty_level_from_the_upper_vacuum_eV": {"r²SCAN+rVV10": [-5.05, -4.62], "HSE06+rVV10": [-5.33, -4.54]}}, "top_of_the_path": {"height_A": 1.0, "nearest_neighbours_A": {"Se": [2.42, 2.42, 2.73], "W": [2.47, 2.76, 2.8]}, "guest_hirshfeld_moment_muB": 0.0, "guest_bader_charge_e": -0.41, "sheet_bonds_opened": ["Se–W from 2.58 to 4.16 Å", "Se–W from 2.58 to 3.45 Å"], "largest_move_of_a_sheet_atom_A": 1.06, "cell_moment_muB": {"r²SCAN+rVV10": 0.0, "HSE06+rVV10": 0.0, "rev-vdW-DF2": 0.0, "RPBE": 0.0}, "highest_filled_and_lowest_empty_level_from_the_upper_vacuum_eV": {"r²SCAN+rVV10": [-5.26, -4.97], "HSE06+rVV10": [-5.51, -4.87]}, "energy_of_bending_the_sheet_alone_eV": 4.26}, "path": {"about": "From above to below, in r²SCAN+rVV10, without the finer mesh. Energies count from the landing from above, and the images' include the smearing's entropy.", "steps": [{"minimum_eV": 0.0, "height_A": 0.96, "nearest_neighbours_A": {"W": [2.35, 2.62, 2.63], "Se": [2.46, 2.46, 2.63]}}, {"hop": "climbed", "top_eV": 0.86, "images_height_A": [0.96, 1.29, 1.93, 2.33, 2.64], "images_eV": [0.0, 0.19, 0.86, 0.72, 0.74], "images_cell_moment_muB": [0, 0, 0, 0, 0]}, {"minimum_eV": 0.74, "height_A": 2.64, "nearest_neighbours_A": {"Se": [2.44, 2.44, 2.44], "W": [2.64]}}, {"hop": "climbed", "top_eV": 0.86, "images_height_A": [2.64, 2.29, 1.93, 1.39, 0.99, 0.99], "images_eV": [0.74, 0.71, 0.86, 0.32, -0.01, -0.01], "images_cell_moment_muB": [0, 0, 0, 0, 0, 0]}, {"minimum_eV": -0.01, "height_A": 0.99, "nearest_neighbours_A": {"W": [2.36, 2.61, 2.67], "Se": [2.44, 2.47, 2.63]}}, {"hop": "climbed", "top_eV": 0.93, "images_height_A": [0.99, 0.98, 1.0, 0.69, 0.29, 0.0], "images_eV": [-0.01, -0.01, 0.93, 0.21, 0.06, -0.35], "images_cell_moment_muB": [0.0, 0.0, 0.0, 0.0, 0.0, 0.0]}, {"minimum_eV": -0.35, "height_A": 0.0, "nearest_neighbours_A": {"Se": [2.43, 2.43, 2.55, 2.55], "W": [2.58, 2.81, 2.82]}}, {"hop": "a copy of another by symmetry", "top_eV": 0.93, "images_height_A": [-0.0, -0.29, -0.69, -1.0, -0.98, -0.99], "images_eV": [-0.35, 0.06, 0.21, 0.93, -0.01, -0.01], "images_cell_moment_muB": [0.0, 0.0, 0.0, 0.0, 0.0, 0.0]}, {"minimum_eV": -0.01, "height_A": -0.99, "nearest_neighbours_A": {"W": [2.36, 2.61, 2.67], "Se": [2.44, 2.47, 2.63]}}, {"hop": "a copy of another by symmetry", "top_eV": 0.86, "images_height_A": [-0.99, -0.99, -1.39, -1.93, -2.29, -2.64], "images_eV": [-0.01, -0.01, 0.32, 0.86, 0.71, 0.74], "images_cell_moment_muB": [0, 0, 0, 0, 0, 0]}, {"minimum_eV": 0.74, "height_A": -2.64, "nearest_neighbours_A": {"Se": [2.44, 2.44, 2.44], "W": [2.64]}}, {"hop": "a copy of another by symmetry", "top_eV": 0.86, "images_height_A": [-2.64, -2.33, -1.93, -1.29, -0.96], "images_eV": [0.74, 0.72, 0.86, 0.19, 0.0], "images_cell_moment_muB": [0, 0, 0, 0, 0]}, {"minimum_eV": 0.0, "height_A": -0.96, "nearest_neighbours_A": {"W": [2.35, 2.62, 2.63], "Se": [2.46, 2.46, 2.63]}}], "higher_paths_tops_eV": [1.38, 1.49]}, "structures": {"about": "Cartesian positions in Å, from r²SCAN+rVV10, of the guest and of 24 of the sheet's atoms about its way.", "cell": [[15.737, 9.086, 0.0], [-15.737, 9.086, 0.0], [0.0, 0.0, 17.0]], "empty": ["W 3.50 2.02 0.00", "Se -3.50 4.04 1.60", "Se -3.50 4.04 -1.60", "W 0.00 2.02 0.00", "Se 1.75 1.01 1.60", "Se 1.75 1.01 -1.60", "W -1.75 5.05 0.00", "Se 0.00 4.04 1.60", "Se 0.00 4.04 -1.60", "W 1.75 5.05 0.00", "Se 3.50 4.04 1.60", "Se 3.50 4.04 -1.60", "W 0.00 -4.04 0.00", "W -1.75 -1.01 0.00", "Se 0.00 -2.02 1.60", "Se 0.00 -2.02 -1.60", "W 1.75 -1.01 0.00", "Se 3.50 -2.02 1.60", "Se 3.50 -2.02 -1.60", "Se -3.50 -2.02 1.60", "Se -3.50 -2.02 -1.60", "W -3.50 2.02 0.00", "Se -1.75 1.01 1.60", "Se -1.75 1.01 -1.60"], "landing_from_above": ["Pt 0.01 0.33 1.14", "W 3.62 2.05 0.06", "Se -3.52 4.10 1.58", "Se -3.51 4.03 -1.61", "W -0.01 2.38 0.00", "Se 2.27 0.88 1.92", "Se 1.80 1.03 -1.40", "W -1.74 5.11 -0.04", "Se -0.01 4.25 1.63", "Se 0.00 4.21 -1.75", "W 1.73 5.10 -0.04", "Se 3.51 4.10 1.59", "Se 3.50 4.03 -1.60", "W 0.00 -4.09 0.06", "W -1.98 -1.12 0.20", "Se 0.00 -2.22 1.80", "Se 0.00 -1.98 -1.37", "W 1.98 -1.13 0.20", "Se 3.70 -2.15 1.70", "Se 3.54 -2.04 -1.59", "Se -3.70 -2.15 1.70", "Se -3.54 -2.04 -1.59", "W -3.62 2.05 0.05", "Se -2.26 0.90 1.90", "Se -1.81 1.03 -1.41"], "deepest_minimum": ["Pt 0.05 0.82 0.00", "W 3.69 1.99 0.00", "Se -3.35 4.00 1.55", "Se -3.35 4.00 -1.55", "W -1.40 2.95 0.00", "Se 1.93 0.85 1.53", "Se 1.93 0.85 -1.53", "W -1.70 5.55 0.00", "Se -0.05 4.36 1.62", "Se -0.05 4.36 -1.62", "W 1.78 5.23 0.00", "Se 3.47 4.04 1.58", "Se 3.47 4.04 -1.58", "W 0.02 -4.09 0.00", "W -1.88 -1.22 0.00", "Se 0.02 -2.12 1.59", "Se 0.02 -2.12 -1.59", "W 1.95 -1.25 0.00", "Se 3.65 -2.14 1.64", "Se 3.65 -2.14 -1.64", "Se -3.59 -2.14 1.63", "Se -3.59 -2.14 -1.63", "W -3.77 1.81 0.00", "Se -1.92 0.85 1.62", "Se -1.92 0.85 -1.62"], "top_of_the_path": ["Pt 0.03 0.59 1.11", "W 3.70 1.96 -0.01", "Se -3.44 4.04 1.53", "Se -3.40 4.03 -1.58", "W -0.93 2.53 -0.08", "Se 2.31 0.82 1.88", "Se 1.88 1.01 -1.39", "W -1.69 5.29 -0.01", "Se 0.01 4.25 1.60", "Se 0.01 4.26 -1.67", "W 1.76 5.18 -0.02", "Se 3.51 4.02 1.56", "Se 3.49 4.01 -1.59", "W 0.02 -4.02 0.05", "W -1.96 -1.12 0.12", "Se 0.03 -2.07 1.74", "Se 0.03 -1.94 -1.42", "W 1.99 -1.10 0.17", "Se 3.71 -2.15 1.68", "Se 3.58 -2.05 -1.59", "Se -3.68 -2.14 1.66", "Se -3.58 -2.10 -1.59", "W -3.68 1.90 -0.02", "Se -2.28 0.83 1.80", "Se -2.02 0.82 -1.63"]}, "run_times": ["relaxation with r²SCAN+rVV10 in our DFT code (3 atoms): 8 s on 8 vCPUs (AMD EPYC).", "starting structures, relaxed by the learned potential PET-MAD-S 1.6 (81 atoms): 40 s on 4 vCPUs (AMD EPYC).", "r²SCAN+rVV10 relaxations in our DFT code, with searches for lower electronic states, 11 runs (81 to 82 atoms): 154 to 2,744 s each on 16 vCPUs (AMD EPYC, Intel Xeon).", "a search for resting places and paths, by the learned potential PET-MAD-S 1.6 (82 atoms): 1,119 s on 8 vCPUs (AMD EPYC).", "r²SCAN+rVV10 climbing elastic band in our DFT code, with a search for lower electronic states at its top, 7 runs (82 atoms): 650 to 9,176 s each on 16 vCPUs (AMD EPYC, Intel Xeon).", "single points in our DFT code, with searches for lower electronic states, by r²SCAN+rVV10, rev-vdW-DF2, RPBE (82 atoms): 814 s on 32 vCPUs (AMD EPYC).", "single points in our DFT code, with searches for lower electronic states, by r²SCAN+rVV10, rev-vdW-DF2, RPBE, 4 runs (1 to 82 atoms): 229 to 4,161 s each on 16 vCPUs (AMD EPYC, Intel Xeon).", "HSE06+rVV10 single point in our DFT code, started from r²SCAN+rVV10's, with searches for lower electronic states, 3 runs (82 atoms): 77 to 110 s each on one H100.", "single points in our DFT code, with searches for lower electronic states, by r²SCAN+rVV10 (81 atoms): 1,820 s on 16 vCPUs (Intel Xeon).", "HSE06+rVV10 single point in our DFT code, started from r²SCAN+rVV10's, with searches for lower electronic states, 2 runs (1 to 81 atoms): 45 to 63 s each on one H200.", "r²SCAN+rVV10 relaxation of the solid metal in our DFT code (1 atoms): 10 s on 8 vCPUs (AMD EPYC)."]}